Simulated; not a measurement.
{"formula": "LaMg2Al9", "space_group": "R-3m", "property": "Bader charges", "method": {"name": "r²SCAN, with Bader's analysis of the density", "program": "our DFT code", "known_error": "In our tests on over 100 crystals, our DFT code's and VASP's mean charges of an element differed by 0.01 e in the median, and by about 0.3 e at most, in perchlorates, where our DFT code's match a calculation with all the electrons."}, "notes": ["Sites are numbered by element in the order of the structure's list, and are given only where an element's atoms differ by 0.05 e or more.", "A Bader charge is not an oxidation state: in a salt it's usually smaller, and in an alloy it also counts how the atoms share the space.", "Our own script averages the atoms' charges, and gives any maximum of the density on a bond between two like atoms of a non-metal or metalloid to those atoms.", "Electrons between the atoms, as in an electride, count as an atom's unless the density has a maximum there."], "structure": {"cell": {"a": 5.53, "c": 26.062}, "sites": [["La", "3a", 0, 0, 0], ["Mg", "6c", 0, 0, 0.1443], ["Al", "3b", 0, 0, 0.5], ["Al", "6c", 0, 0, 0.3349], ["Al", "18h", 0.1644, 0.8356, 0.2487]], "relaxed_in": "r²SCAN", "starting_structure": "a calculated one from the Alexandria database"}, "values": {"mean_charges_e": {"La": 1.19, "Mg": 1.52, "Al": -0.47}, "charges_of_unlike_sites_e": {"Al1": -0.99, "Al2": -0.31, "Al3": -0.44}, "mean_basin_volumes_Å3": {"La": 23.2, "Mg": 7.5, "Al": 21.3}}, "ground_state": {"method": "r²SCAN", "program": "our DFT code", "energy_above_hull_meV_per_atom": 22, "magnetic_order": "none"}, "run_times": {"this_property": ["Our DFT code, r²SCAN single point with Bader charges (12 atoms, 500 k-points): 33 s on 4 vCPUs (AMD EPYC)."]}}